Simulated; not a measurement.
{"formula": "RhPS4", "space_group": "P-1", "property": "refractive index and optical absorption", "method": {"name": "r²SCAN+rVV10 by independent particles, moved to HSE06's gap, without excitons, local fields, phonons or spin–orbit coupling", "program": "dft", "known_error": "In our tests on 54 crystals with direct gaps over 1.2 eV, it missed the refractive index measured below the gap by 3% on average, while Abbe numbers were about a quarter too high, and absorption near the edge was often only half the measured."}, "notes": ["Local fields would lower the index and the absorption most for light polarised perpendicular to its chains.", "The onsets share the error of HSE06's gap. In our tests on 13 compounds of Ru, Rh or Os without moments, to which it gave under 2.3 eV, HSE06's gap was always wider than the measured one, by 0.35 eV on average.", "Coordinates of k are in the reciprocal axes of the conventional cell.", "The remaining notes are on the crystal's structure and ground state.", "The gap in r²SCAN+rVV10 is typically 20 to 30% too narrow, by our tests."], "structure": {"cell": {"a": 5.853, "b": 6.547, "c": 6.853, "alpha": 94.74, "beta": 100.21, "gamma": 89.03}, "sites": [["Rh", "2i", 0.2281, 0.3879, 0.3859], ["P", "2i", 0.2944, 0.7308, 0.7339], ["S", "2i", 0.0581, 0.7283, 0.912], ["S", "2i", 0.0698, 0.7214, 0.457], ["S", "2i", 0.4329, 0.0853, 0.2534], ["S", "2i", 0.4613, 0.4455, 0.711]], "relaxed_in": "r²SCAN+rVV10", "starting_structure": "a calculated one from the Open Quantum Materials Database"}, "values": {"refractive_index_at_long_wavelengths": 2.73, "electronic_permittivity": 7.47, "refractive_index_at_589_nm": 3.14, "refractive_index_at_589_nm_by_polarisation": {"at 40° from b": 2.49, "at 44° from c": 3.32, "nearly perpendicular to the bc plane": 3.51}, "birefringence_at_long_wavelengths": 0.722, "birefringence_at_589_nm": 1.022, "abbe_number": null, "onset_of_direct_absorption_at_1_per_μm_eV": 2.25, "onset_above_band_gap_eV": 0.14, "onset_of_direct_absorption_at_10_per_μm_eV": 2.59, "direct_absorption_at_589_nm_per_μm": 0, "efficiency_of_an_ideal_solar_cell_0.5_μm_thick_by_direct_absorption_percent": 16.2}, "ground_state": {"method": "r²SCAN+rVV10", "program": "dft", "energy_above_hull_meV_per_atom": 81, "magnetic_order": "none"}, "notes_on_the_results": {"notes": ["Every transition is moved up by 0.79 eV, which makes the least direct gap 2.21 eV, as in HSE06. The band gap in HSE06 is 2.11 eV, and without phonons nothing is absorbed between the two.", "The transition across r²SCAN+rVV10's least direct gap, at a point near k = (0.45, 0.37, −0.39), is weak: its Kane energy 2|p|²/m is 0.19 eV, as a mean over polarisations. The first transition at that point whose mean Kane energy is 1 eV or more lies 2.49 eV higher.", "Some polarisation reaches 1 per μm at 2.22 eV, and at 2.51 eV all of them do, a spread of 0.30 eV. The first polarisation lies at 47° from c and the last at 44° from c, 89° apart.", "Up to 9 eV, the mean ε₂, smoothed by 0.1 eV, has peaks of 9.6 at 3.2 eV, 6.3 at 4.0 eV and 8.0 at 5.2 eV.", "The mean index rises by 0.5132 from 656 to 486 nm, for an Abbe number of 4.2, which doesn't count, since the crystal absorbs at or near those wavelengths.", "Sunlight (AM1.5G) offers 12.3 mA/cm² above the band gap of 2.11 eV, of which a film 500 nm thick on a mirror, with no reflection at its front, absorbs 9.8 by direct transitions. With only the radiative loss of a perfect absorber with that gap, a film's efficiency would be 16.2%.", "The remaining notes are on the crystal's structure and ground state.", "The crystal lies 81 meV per atom above another structure of this formula, one from our own calculations in space group C2/m."]}, "run_times": {"this_property": ["HSE06 single point with band energies (12 atoms, 60 k-points, bands at 11 k-points): 28 s on 16 vCPUs (AMD EPYC).", "r²SCAN+rVV10 single point with independent-particle optics, 2 runs (12 atoms, 72 k-points): 14 s (1 k-point for the optics, 28 empty bands) and 2.0 min (59 empty bands, k·p interpolation between the k-points) on 16 vCPUs (AMD EPYC).", "Together these used 44 vCPU-minutes."]}}